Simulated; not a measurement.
{"material": "Pnnm CuSe₂(101) on P4/mmm FePt(001)", "family": "joints between two conductors", "design": {"substrate": "FePt", "film": "CuSe2", "fit": 1}, "method": "One abrupt interface between two stoichiometric slabs in vacuum, at 0 K, with the film strained to the substrate. Indices are on the axes of each space group's standard setting. Each crystal was relaxed beforehand in r²SCAN+rVV10 in VASP. The learned potential PET-MAD ranked its faces and endings, and with D3 chose the arrangement, and but for magnetic metals and some other magnets set the film's thinning and inner displacements and each slab's far face, which DFT holds as they are. r²SCAN+rVV10 in our DFT code (PAW, 480 eV, dipole correction) relaxed up to 6 Å on each side of the interface, and the same atoms of each slab alone, for up to three pairs of endings. The values are those of the pair with the highest work of separation less the cost of its two cuts, which is the potential's less what the bare slabs gain in DFT.", "check_against_measurements": {"summary": "The works were compared with published values for 30 pairs. The 6 pairs of solid elements, whose values rest on estimated surface energies, were 0.27 J/m² off (root mean square), but the 24 of a metal on a carbide, nitride or boride, mostly measured as liquid drops and then raised by 28% (the median by which the solid metals' calculated surface energies exceed their liquids' measured surface tensions), were 1.3 J/m² too high on average, and their differences hardly beat predicting none (1.15 against 1.26 J/m²). The work functions of 41 faces, nearly all of elements, were 0.31 eV off, and 0.11 eV too low on average. Works between other compounds, and the distance, are unchecked. About a fifth of the library was added after this comparison: most of its magnets, ordered alloys and semimetals, every crystal of over 24 atoms, and those with Pr, Nd or a noble gas.", "properties": {"work of separation": {"bar": "missed, with an error in a change of 1.18 J/m², against a bar of 0.45 and 1.44 for predicting no change", "least_change_taken_as_resolved": "1.45 J/m²"}, "contact potential": {"bar": "missed, with an error in a change of 0.41 eV, against a bar of 0.30 and 0.82 for predicting no change", "least_change_taken_as_resolved": "0.45 eV"}}}, "warnings": ["Nothing tests how far the two crystals would react in time, or whether this interface could be grown. Other faces, endings or oxygen contents can give very different values."], "caution": "Some of these results are doubtful; see the notes after them.", "substrate": {"formula": "FePt", "space_group": "P4/mmm", "lattice_lengths_A": [2.727, 2.727, 3.709], "face": "(001)", "cells_in_the_ending": 1, "outer_planes_before_relaxing": "Fe, Pt at 1.9 Å", "on_the_relaxed_bare_face": "each element's outermost atom lies at a depth of 0.0 Å for Fe and 1.8 Å for Pt", "bare_work_function_eV": 4.54}, "film": {"formula": "CuSe2", "space_group": "Pnnm", "lattice_lengths_A": [5.006, 6.195, 3.737], "face": "(101)", "cells_in_the_ending": 1, "outer_planes_before_relaxing": "Se₂, Cu₂ at 0.6 Å, Se₂ at 1.1 Å, Se₂ at 3.0 Å", "on_the_relaxed_bare_face": "each element's outermost atom lies at a depth of 0.0 Å for Se and 0.8 Å for Cu", "note": "The lattice lengths are the unstrained crystal's, and the bare levels the strained film's.", "bare_work_function_eV": 5.14}, "fit": "1 cell of CuSe₂(101) on 5 of FePt(001), with [10-1] along [120], in 37.2 Å² and 64 atoms; the film is strained by −1.6% and −2.4% in the plane and +3.1% along its normal", "values": {"work_of_separation_J_per_m2": 2.92, "shortest_distance_across_A": 2.37, "contact_potential_eV": 0.6}, "standard_errors": {}, "definitions": {"work_of_separation_J_per_m2": "The energy to part the interface into two relaxed slabs, with the film still strained.", "shortest_distance_across_A": "The shortest distance between an atom of the substrate and one of the film.", "contact_potential_eV": "The film's work function less the substrate's, on the bare faces that join."}, "search": ["the learned potential PET-MAD, with D3's dispersion, relaxed 32 placings of 2 pairs of endings, and has a work of separation of 5.01 J/m² for this one", "FePt ends, before relaxing and in one cell of its face, in Fe, Pt at 1.9 Å", "CuSe₂ ends, before relaxing and in one cell of its face, in Se₂, Cu₂ at 0.6 Å, Se₂ at 1.1 Å, Se₂ at 3.0 Å", "the potential has no spin, and was given Cr in place of Fe", "in the search, ferromagnetic FePt kept its bulk's structure throughout"], "other_endings": [], "bonding": "shortest distance across 2.37 Å (Se–Fe, the film's atom first); contacts within 1.17 times their covalent radii and 0.7 Å of both atoms' shortest: Se–Fe 35.0 per nm² at 2.37–2.85 Å, Cu–Fe 5.4 per nm² at 3.03–3.07 Å", "structure": {"cell_A": [[2.727, 5.454, 0.0], [-5.454, 2.727, 0.0], [0.0, 0.0, 38.4]], "symbols": "Pt Fe Pt Fe Pt Fe Pt Fe Pt Fe Pt Fe Pt Fe Pt Fe Pt Fe Pt Fe Pt Fe Pt Fe Pt Fe Pt Fe Pt Fe Pt Fe Pt Fe Pt Fe Pt Fe Pt Fe Se Se Cu Cu Se Se Se Se Cu Cu Se Se Se Se Cu Cu Se Se Se Se Cu Cu Se Se", "substrate_atoms": 40, "positions_from_the_learned_potential_A": [[-1.36, 4.09, 6.64], [-2.73, 2.73, 8.5], [-1.36, 4.09, 10.35], [-2.73, 2.73, 12.21], [-1.36, 4.09, 14.06], [-2.73, 2.73, 15.92], [-1.36, 4.09, 17.77], [-2.73, 2.73, 19.63], [-1.36, 6.82, 6.64], [-2.73, 5.45, 8.5], [-1.36, 6.82, 10.35], [-2.73, 5.45, 12.21], [-1.36, 6.82, 14.06], [-2.73, 5.45, 15.92], [-1.36, 6.82, 17.77], [-2.73, 5.45, 19.63], [-4.09, 4.09, 6.64], [0.0, 0.0, 8.5], [-4.09, 4.09, 10.35], [0.0, 0.0, 12.21], [-4.09, 4.09, 14.06], [0.0, 0.0, 15.92], [-4.09, 4.09, 17.77], [0.0, 0.0, 19.63], [1.36, 4.09, 6.64], [-0.0, 2.73, 8.5], [1.36, 4.09, 10.35], [-0.0, 2.73, 12.21], [1.36, 4.09, 14.06], [-0.0, 2.73, 15.92], [1.36, 4.09, 17.77], [-0.0, 2.73, 19.63], [-1.36, 1.36, 6.64], [-0.0, 5.45, 8.5], [-1.36, 1.36, 10.35], [-0.0, 5.45, 12.21], [-1.36, 1.36, 14.06], [-0.0, 5.45, 15.92], [-1.36, 1.36, 17.77], [-0.0, 5.45, 19.63], [-1.16, 7.1, 31.75], [-3.94, 5.08, 31.76], [-0.04, 0.62, 30.95], [-1.61, 4.81, 30.95], [-1.89, 2.33, 30.69], [0.87, 4.36, 30.69], [-2.12, 5.17, 28.54], [-4.9, 3.15, 28.54], [1.56, 4.15, 28.09], [-2.47, 2.76, 28.09], [-0.16, 5.84, 27.46], [-0.09, 2.4, 27.47], [-3.02, 3.21, 25.07], [-3.12, 6.63, 25.48], [0.47, 2.34, 25.11], [-0.73, 6.22, 25.07], [-1.0, 4.0, 24.01], [1.69, 5.88, 24.37], [-1.41, 6.58, 21.19], [-3.9, 4.05, 21.11], [-4.44, 3.48, 23.29], [-1.34, 4.1, 21.59], [-1.34, 1.62, 21.17], [1.16, 4.15, 21.17]], "relaxed_positions_A": [[-1.36, 4.09, 6.64], [-2.73, 2.73, 8.5], [-1.36, 4.09, 10.35], [-2.73, 2.73, 12.21], [-1.36, 4.09, 14.06], [-2.74, 2.72, 15.92], [-1.37, 4.12, 17.77], [-2.64, 2.72, 19.57], [-1.36, 6.82, 6.64], [-2.73, 5.45, 8.5], [-1.36, 6.82, 10.35], [-2.73, 5.45, 12.21], [-1.36, 6.82, 14.06], [-2.72, 5.46, 15.92], [-1.37, 6.82, 17.84], [-2.73, 5.45, 19.69], [-4.09, 4.09, 6.64], [0.0, 0.0, 8.5], [-4.09, 4.09, 10.35], [0.0, 0.0, 12.21], [-4.09, 4.09, 14.06], [0.02, -0.01, 15.92], [-4.08, 4.09, 17.78], [-0.01, -0.02, 19.65], [1.36, 4.09, 6.64], [0.0, 2.73, 8.5], [1.36, 4.09, 10.35], [0.0, 2.73, 12.21], [1.36, 4.09, 14.06], [0.0, 2.73, 15.92], [1.36, 4.1, 17.77], [-0.02, 2.72, 19.56], [-1.36, 1.36, 6.64], [0.0, 5.45, 8.5], [-1.36, 1.36, 10.35], [0.0, 5.45, 12.21], [-1.36, 1.36, 14.06], [-0.01, 5.47, 15.92], [-1.36, 1.36, 17.74], [-0.07, 5.44, 19.69], [-0.83, 6.24, 32.13], [-3.61, 4.22, 32.13], [0.28, -0.24, 31.33], [-1.29, 3.95, 31.33], [-1.57, 1.47, 31.07], [1.2, 3.5, 31.07], [-1.8, 4.31, 28.92], [-4.57, 2.28, 28.92], [1.88, 3.29, 28.47], [-2.14, 1.9, 28.47], [0.17, 4.98, 27.84], [0.23, 1.53, 27.85], [-2.83, 2.31, 25.34], [-2.85, 5.8, 25.86], [0.85, 1.35, 25.41], [-0.45, 5.32, 25.47], [-0.71, 3.11, 24.51], [1.99, 5.06, 24.71], [-1.43, 5.78, 21.79], [-3.81, 3.52, 21.48], [-4.15, 2.13, 23.38], [-1.27, 3.53, 22.19], [-1.31, 1.42, 21.22], [1.17, 3.88, 21.27]], "largest_force_eV_per_A": 0.074}, "notes_on_the_results": {"warnings": ["The joined cell has rearranged, moving an atom of Cu in CuSe₂ by 1.7 Å, and another search could end elsewhere.", "In the joined cell, through much of the slab of CuSe₂, some distances between neighbours have changed by about 0.6 Å beyond any strain, so it may no longer have the structure that is named."]}, "run_times": ["structure search with the learned potential PET-MAD and D3 (64 atoms): 127 s on 16 vCPUs (AMD EPYC).", "r²SCAN+rVV10 relaxation of a slab in our DFT code, 4 runs (24 to 64 atoms): 54 to 2,404 s each on 16 vCPUs (AMD EPYC, Intel Xeon).", "r²SCAN+rVV10 single point of a slab in our DFT code, 3 runs (24 to 64 atoms): 25 to 356 s each on 16 vCPUs (AMD EPYC, Intel Xeon)."]}